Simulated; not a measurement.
{"series": "A free film of a compound in the phase antipolar orthorhombic (Pbca) with (001) faces, 8 layers of cations thick, at its crystal's own lattice, bare", "what_changes": "the compound", "about": "These values are gathered from the members' own records, and the series may have further members that aren't given here. A pair of members is compared in the methods that have both. The methods disagree on it if two put it in opposite orders, each by more than any stated margin, and it's otherwise too close to tell if one is within that margin. Signs are counted likewise. A percentage is null where the mean size is within the margin. Agreement between methods doesn't show that they're right.", "quantities": [{"quantity": "the mean surface energy of its two faces, in J/m²", "methods_and_checks": ["Single points, in VASP unless another code is named, on r²SCAN+rVV10 structures that the learned potential PET-MAD searched, at 0 K with static nuclei. One-shot HSE06 is HSE06's energy and levels on r²SCAN+rVV10's orbitals, without self-consistency. r²SCAN+rVV10's bare surface energies, as means over Wulff shapes, against 17 measured on oxides, nearly all by calorimetry on powders: 28% off on average (our mark is 25%), and 7 are too large in size; the changes between them are 79% off (mark 50%), and 37 of 49 go the right way. This missed our marks. The measurements disagree too: monoclinic ZrO2 has 3.45 J/m² by its heat of solution (Radha et al., 2009), and 1.93 by that of adsorbing water (Drazin and Castro, 2015). r²SCAN+rVV10's shifts of the outer atoms, against 18 from diffraction on TiO2, Al2O3, MgO and ZnO: 64% off on average (our mark is 40%), and 12 are too large in size; 16 of 18 have the right sign. This missed our marks. A search with twice the effort, from another seed, found a lower form, by over 0.02 J/m², in 0 of 40 bare films that keep their phase. The largest gain was 0.00 J/m², or 0% of their mean surface energy. The records give the forms so found, but a film with no such start may have missed as much."], "members": [{"member": "HfO2", "note": "It was cut through a plane of cations, which left at least one face grooved or stepped, with its outer plane only partly filled. Its layers here are equal groups of cations in order of their heights as cut, and one may span two planes.", "r²SCAN+rVV10": 2.21, "r²SCAN": 1.925, "PBEsol": 1.769, "LDA": 2.013, "one-shot HSE06": 1.752}, {"member": "ZrO2", "note": "It was cut through a plane of cations, which left at least one face grooved or stepped, with its outer plane only partly filled. Its layers here are equal groups of cations in order of their heights as cut, and one may span two planes.", "r²SCAN+rVV10": 1.972, "r²SCAN": 1.706, "PBEsol": 1.566, "LDA": 1.817, "one-shot HSE06": 1.574}, {"member": "Hf0.5Zr0.5O2", "note": "It was cut through a plane of cations, which left at least one face grooved or stepped, with its outer plane only partly filled. Its layers here are equal groups of cations in order of their heights as cut, and one may span two planes.", "r²SCAN+rVV10": 2.084, "r²SCAN": 1.809, "PBEsol": 1.662, "LDA": 1.907, "one-shot HSE06": 1.655}], "agreement": {"margin": 0.02, "all methods": {"on_each_member's_sign": {"agree": 3, "disagree": 0}, "on_each_pair's_order": {"agree": 3, "disagree": 0}}, "r²SCAN against r²SCAN+rVV10": {"on_each_member's_sign": {"agree": 3, "disagree": 0}, "on_each_pair's_order": {"agree": 3, "disagree": 0}, "mean_difference": -0.275, "mean_absolute_difference_as_percent_of_the_mean_size": 13.2, "mean_absolute_difference_in_changes_between_members_as_percent_of_their_mean_size": 8.0}, "PBEsol against r²SCAN+rVV10": {"on_each_member's_sign": {"agree": 3, "disagree": 0}, "on_each_pair's_order": {"agree": 3, "disagree": 0}, "mean_difference": -0.423, "mean_absolute_difference_as_percent_of_the_mean_size": 20.3, "mean_absolute_difference_in_changes_between_members_as_percent_of_their_mean_size": 14.7}, "LDA against r²SCAN+rVV10": {"on_each_member's_sign": {"agree": 3, "disagree": 0}, "on_each_pair's_order": {"agree": 3, "disagree": 0}, "mean_difference": -0.176, "mean_absolute_difference_as_percent_of_the_mean_size": 8.4, "mean_absolute_difference_in_changes_between_members_as_percent_of_their_mean_size": 17.6}, "one-shot HSE06 against r²SCAN+rVV10": {"on_each_member's_sign": {"agree": 3, "disagree": 0}, "on_each_pair's_order": {"agree": 3, "disagree": 0}, "mean_difference": -0.428, "mean_absolute_difference_as_percent_of_the_mean_size": 20.5, "mean_absolute_difference_in_changes_between_members_as_percent_of_their_mean_size": 25.2}}}, {"quantity": "the film's energy over the compound's usual crystal, in meV per cation", "methods_and_checks": ["Single points, in VASP unless another code is named, on r²SCAN+rVV10 structures that the learned potential PET-MAD searched, at 0 K with static nuclei. One-shot HSE06 is HSE06's energy and levels on r²SCAN+rVV10's orbitals, without self-consistency. r²SCAN+rVV10's bare surface energies, as means over Wulff shapes, against 17 measured on oxides, nearly all by calorimetry on powders: 28% off on average (our mark is 25%), and 7 are too large in size; the changes between them are 79% off (mark 50%), and 37 of 49 go the right way. This missed our marks. The measurements disagree too: monoclinic ZrO2 has 3.45 J/m² by its heat of solution (Radha et al., 2009), and 1.93 by that of adsorbing water (Drazin and Castro, 2015). r²SCAN+rVV10's shifts of the outer atoms, against 18 from diffraction on TiO2, Al2O3, MgO and ZnO: 64% off on average (our mark is 40%), and 12 are too large in size; 16 of 18 have the right sign. This missed our marks. A search with twice the effort, from another seed, found a lower form, by over 0.02 J/m², in 0 of 40 bare films that keep their phase. The largest gain was 0.00 J/m², or 0% of their mean surface energy. The records give the forms so found, but a film with no such start may have missed as much."], "members": [{"member": "HfO2", "note": "It was cut through a plane of cations, which left at least one face grooved or stepped, with its outer plane only partly filled. Its layers here are equal groups of cations in order of their heights as cut, and one may span two planes.", "r²SCAN+rVV10": 472.5, "r²SCAN": 434.8, "PBEsol": 401.4, "LDA": 437.5, "one-shot HSE06": 412.6}, {"member": "ZrO2", "note": "It was cut through a plane of cations, which left at least one face grooved or stepped, with its outer plane only partly filled. Its layers here are equal groups of cations in order of their heights as cut, and one may span two planes.", "r²SCAN+rVV10": 428.6, "r²SCAN": 392.3, "PBEsol": 364.8, "LDA": 402.0, "one-shot HSE06": 379.8}, {"member": "Hf0.5Zr0.5O2", "note": "It was cut through a plane of cations, which left at least one face grooved or stepped, with its outer plane only partly filled. Its layers here are equal groups of cations in order of their heights as cut, and one may span two planes.", "r²SCAN+rVV10": 448.8, "r²SCAN": 411.9, "PBEsol": 381.6, "LDA": 417.8, "one-shot HSE06": 394.0}], "agreement": {"margin": 3.0, "all methods": {"on_each_member's_sign": {"agree": 3, "disagree": 0}, "on_each_pair's_order": {"agree": 3, "disagree": 0}}, "r²SCAN against r²SCAN+rVV10": {"on_each_member's_sign": {"agree": 3, "disagree": 0}, "on_each_pair's_order": {"agree": 3, "disagree": 0}, "mean_difference": -37.0, "mean_absolute_difference_as_percent_of_the_mean_size": 8.2, "mean_absolute_difference_in_changes_between_members_as_percent_of_their_mean_size": 3.2}, "PBEsol against r²SCAN+rVV10": {"on_each_member's_sign": {"agree": 3, "disagree": 0}, "on_each_pair's_order": {"agree": 3, "disagree": 0}, "mean_difference": -67.4, "mean_absolute_difference_as_percent_of_the_mean_size": 15.0, "mean_absolute_difference_in_changes_between_members_as_percent_of_their_mean_size": 16.6}, "LDA against r²SCAN+rVV10": {"on_each_member's_sign": {"agree": 3, "disagree": 0}, "on_each_pair's_order": {"agree": 3, "disagree": 0}, "mean_difference": -30.9, "mean_absolute_difference_as_percent_of_the_mean_size": 6.9, "mean_absolute_difference_in_changes_between_members_as_percent_of_their_mean_size": 19.1}, "one-shot HSE06 against r²SCAN+rVV10": {"on_each_member's_sign": {"agree": 3, "disagree": 0}, "on_each_pair's_order": {"agree": 3, "disagree": 0}, "mean_difference": -54.5, "mean_absolute_difference_as_percent_of_the_mean_size": 12.1, "mean_absolute_difference_in_changes_between_members_as_percent_of_their_mean_size": 25.3}}}, {"quantity": "the film's gap, in eV", "methods_and_checks": ["Single points, in VASP unless another code is named, on r²SCAN+rVV10 structures that the learned potential PET-MAD searched, at 0 K with static nuclei. One-shot HSE06 is HSE06's energy and levels on r²SCAN+rVV10's orbitals, without self-consistency. The crystals' ionisation energies in HSE06, one-shot or self-consistent, against 9 from photoemission on oxides and GaN: 7% off on average (our mark is 10%), and 3 are too large in size; the changes between them are 71% off (mark 50%), and 24 of 27 go the right way. This missed our marks. A search with twice the effort, from another seed, found a lower form, by over 0.02 J/m², in 0 of 40 bare films that keep their phase. The largest gain was 0.00 J/m², or 0% of their mean surface energy. The records give the forms so found, but a film with no such start may have missed as much. One-shot gaps are wider than self-consistent ones by 10% in TiO2, 32% in CeO2, and within 5% of them in our other compounds that had both."], "members": [{"member": "HfO2", "note": "It was cut through a plane of cations, which left at least one face grooved or stepped, with its outer plane only partly filled. Its layers here are equal groups of cations in order of their heights as cut, and one may span two planes.", "r²SCAN+rVV10": 4.03, "one-shot HSE06": 5.23}, {"member": "ZrO2", "note": "It was cut through a plane of cations, which left at least one face grooved or stepped, with its outer plane only partly filled. Its layers here are equal groups of cations in order of their heights as cut, and one may span two planes.", "r²SCAN+rVV10": 3.75, "one-shot HSE06": 4.93}, {"member": "Hf0.5Zr0.5O2", "note": "It was cut through a plane of cations, which left at least one face grooved or stepped, with its outer plane only partly filled. Its layers here are equal groups of cations in order of their heights as cut, and one may span two planes.", "r²SCAN+rVV10": 3.85, "one-shot HSE06": 5.04}], "agreement": {"margin": 0.05, "one-shot HSE06 against r²SCAN+rVV10": {"on_each_member's_sign": {"agree": 3, "disagree": 0}, "on_each_pair's_order": {"agree": 3, "disagree": 0}, "mean_difference": 1.19, "mean_absolute_difference_as_percent_of_the_mean_size": 30.7, "mean_absolute_difference_in_changes_between_members_as_percent_of_their_mean_size": 7.1}}}, {"quantity": "the crystal's ionisation energy through the film's faces, as their mean, in eV", "methods_and_checks": ["Single points, in VASP unless another code is named, on r²SCAN+rVV10 structures that the learned potential PET-MAD searched, at 0 K with static nuclei. One-shot HSE06 is HSE06's energy and levels on r²SCAN+rVV10's orbitals, without self-consistency. The crystals' ionisation energies in HSE06, one-shot or self-consistent, against 9 from photoemission on oxides and GaN: 7% off on average (our mark is 10%), and 3 are too large in size; the changes between them are 71% off (mark 50%), and 24 of 27 go the right way. This missed our marks. A search with twice the effort, from another seed, found a lower form, by over 0.02 J/m², in 0 of 40 bare films that keep their phase. The largest gain was 0.00 J/m², or 0% of their mean surface energy. The records give the forms so found, but a film with no such start may have missed as much. One-shot gaps are wider than self-consistent ones by 10% in TiO2, 32% in CeO2, and within 5% of them in our other compounds that had both."], "members": [{"member": "HfO2", "note": "It was cut through a plane of cations, which left at least one face grooved or stepped, with its outer plane only partly filled. Its layers here are equal groups of cations in order of their heights as cut, and one may span two planes.", "r²SCAN+rVV10": 7.89, "one-shot HSE06": 8.64}, {"member": "ZrO2", "note": "It was cut through a plane of cations, which left at least one face grooved or stepped, with its outer plane only partly filled. Its layers here are equal groups of cations in order of their heights as cut, and one may span two planes.", "r²SCAN+rVV10": 7.7, "one-shot HSE06": 8.45}, {"member": "Hf0.5Zr0.5O2", "note": "It was cut through a plane of cations, which left at least one face grooved or stepped, with its outer plane only partly filled. Its layers here are equal groups of cations in order of their heights as cut, and one may span two planes.", "r²SCAN+rVV10": 7.78, "one-shot HSE06": 8.53}], "agreement": {"margin": 0.05, "one-shot HSE06 against r²SCAN+rVV10": {"on_each_member's_sign": {"agree": 3, "disagree": 0}, "on_each_pair's_order": {"agree": 3, "disagree": 0}, "mean_difference": 0.75, "mean_absolute_difference_as_percent_of_the_mean_size": 9.6, "mean_absolute_difference_in_changes_between_members_as_percent_of_their_mean_size": 0.0}}}, {"quantity": "the mean surface stress, in N/m", "methods_and_checks": ["Single points, in VASP unless another code is named, on r²SCAN+rVV10 structures that the learned potential PET-MAD searched, at 0 K with static nuclei. One-shot HSE06 is HSE06's energy and levels on r²SCAN+rVV10's orbitals, without self-consistency. It hasn't been checked against measurements. A search with twice the effort, from another seed, found a lower form, by over 0.02 J/m², in 0 of 40 bare films that keep their phase. The largest gain was 0.00 J/m², or 0% of their mean surface energy. The records give the forms so found, but a film with no such start may have missed as much."], "members": [{"member": "HfO2", "note": "It was cut through a plane of cations, which left at least one face grooved or stepped, with its outer plane only partly filled. Its layers here are equal groups of cations in order of their heights as cut, and one may span two planes.", "r²SCAN+rVV10": 0.09}, {"member": "ZrO2", "note": "It was cut through a plane of cations, which left at least one face grooved or stepped, with its outer plane only partly filled. Its layers here are equal groups of cations in order of their heights as cut, and one may span two planes.", "r²SCAN+rVV10": 0.19}, {"member": "Hf0.5Zr0.5O2", "note": "It was cut through a plane of cations, which left at least one face grooved or stepped, with its outer plane only partly filled. Its layers here are equal groups of cations in order of their heights as cut, and one may span two planes.", "r²SCAN+rVV10": 0.07}]}]}